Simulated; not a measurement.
{"step": "Al(C2H5)F* → AlF* + C2H5*", "face": "RuAl(100)", "about": "Part of a network of reactions for the thermal atomic layer deposition of RuAl on itself. The slab was cut from the crystal at rev-vdW-DF2's lattice (a = 2.993 Å), and is 8.8 Å thick, with its lowest 57% of atoms held and Al outermost. In rev-vdW-DF2 it had the lowest surface energy of 8 endings of 5 low-index faces that aren't polar, each in its smallest cell, at chemical potentials midway between those of the film's equilibria with its two neighbouring solids. In rev-vdW-DF2's tests of this slab with Cl, CO and an adatom, a finer k-mesh than the energies' moved an energy of adsorption by up to 0.02 eV (0.9%), a wider cell (where the site was the same) by 0.02 eV (0.9%), and more held layers by 0.02 eV (1.2%), where the percentages are of those energies' mean size.", "method": "Plane-wave PAW DFT in our DFT code. rev-vdW-DF2 made the structures and vibrations, from starts that learned potentials proposed, and r²SCAN+rVV10, optB88-vdW and RPBE are single points on those structures. optB88-vdW is close kin to rev-vdW-DF2, so their agreement shows little, and RPBE has no dispersion, so it binds large fragments too weakly. A star marks what is adsorbed. Each fragment is alone in its cell on a clean face, where a film that grows is crowded and rough. Energies are electronic, with no zero-point energy unless they say so. The slab is Al48Ru36, with its lowest 48 atoms held, in a cell of 1.07 nm² by 27.5 Å, with a dipole correction. Its k-mesh is 2×2 shifted for structures and 3×3 for energies, which are extrapolated from a Gaussian smearing of 0.2 eV. Each energy had a search for lower electronic states. rev-vdW-DF2's also tested for a magnet, and the other methods have spin only where it found one. Wavenumbers are with the slab held still, so by the reduced mass the stretch of a bond to one of its atoms is too low, by up to about half where that atom is much the lighter. Reactants and products are each at their lowest found, and apart, from runs that aren't among those timed here. Atoms count as bonded within 1.22 times the sum of their covalent radii plus 0.1 Å, and hollows of different stacking aren't told apart.", "search": "The learned potential PET-MAD began 18 scans and 40 guesses with the bonds half made, and refined the lowest, which it also tried at 24 other places. Another learned potential climbed from 32 copies of the lowest tops. DFT tried 4 of the lowest paths, and a lower one may exist. Moves between sites and conformers are taken to be faster than the step. One calculator jumped between all these structures, which is the likely cause of any warning on its trajectory's energy.", "known_errors": ["Against 15 barriers of small molecules on Ru, Rh, Ir and NiAl, derived from measurements (three are those of functionals that match molecular beams, one of them RPBE), the mean absolute error was 0.41 eV (46% of the mean size) in rev-vdW-DF2, 0.50 (55%) in r²SCAN+rVV10, 0.35 (39%) in optB88-vdW and 0.16 (18%) in RPBE. On average rev-vdW-DF2 put the 7 from the gas 0.56 eV (77%) too low, the 5 splittings on the surface 0.29 eV (31%) too low and the 3 recombinations 0.28 eV (22%) too high. In rev-vdW-DF2, 29 differences between them of over 0.2 eV (0.87 on average) were 58% off, and 86% had the right sign. So rev-vdW-DF2 missed our pass mark (0.2 eV and 25%, with differences under 50% off and 85% right in sign). RPBE met it. Trends between faces are barely tested. No measured case had a halogen, a precursor or a large ligand, or was on Mo or a silicide.", "In all 26 whole reactions that were checked against tabulated enthalpies (of metal halides, carbonyls and RuO₄), all four methods put the way from the gaseous precursor to the film too far uphill, by a mean 1.6 to 1.9 eV a molecule (47% to 57% of the mean size). Their spread doesn't show this error, and how it's shared among the steps is unknown.", "A random 162 steps were searched again on PET-MAD alone, about three times as hard and from another seed. In rev-vdW-DF2 its top was over 0.1 eV lower (about 14% of a typical barrier) in 24, and that much higher in 11. Only 10 of the lower ones were converged saddles that lead to the products, and those were at most 0.5 eV lower.", "As a test of the program alone, VASP made r²SCAN+rVV10 single points on the same structures for 1099 steps of smaller fragments without spin. Its barriers differed from our DFT code's by a mean 0.004 eV (0.6% of their mean size), and by at most 0.03."], "outcome": "The top is a saddle that was converged on DFT's forces, with a negative curvature along its mode. DFT relaxations from its two sides gave the structures before and after it. Those could stop at 0.05 eV/Å, so either may be a shelf and no true minimum.", "top_above_the_reactants_eV": {"rev-vdW-DF2": 0.52, "r²SCAN+rVV10": 0.9, "optB88-vdW": 0.47, "RPBE": 0.7, "range": "0.43 eV, 66% of their mean size (0.43 eV without RPBE)"}, "reaction_energy_eV": {"rev-vdW-DF2": 0.34, "r²SCAN+rVV10": 0.71, "optB88-vdW": 0.32, "RPBE": 0.37, "range": "0.39 eV, 90% of their mean size (0.39 eV without RPBE)", "signs": "agree"}, "rates": {"about": "By transition-state theory, at kT/h over the highest in free energy of the top and the two sides, with no tunnelling, diffusion or count of equivalent paths. Where two fragments meet, a constant is per site, and is to be multiplied by both coverages. The adsorbate's atoms vibrate harmonically on a rigid slab, with imaginary modes and those under 50 cm⁻¹ raised to that, which understates the entropy of what is loosely bound.", "°C": [200, 300, 400], "forward": {"rev-vdW-DF2_zero_point_change_to_the_top_eV": -0.05, "rev-vdW-DF2_prefactor_over_the_top_at_300_°C_per_s": "5.3e+12", "log10_rate_constant_per_s": {"rev-vdW-DF2": [7.7, 8.6, 9.2], "r²SCAN+rVV10": [3.6, 5.2, 6.4], "optB88-vdW": [8.2, 9.0, 9.6], "RPBE": [5.8, 7.0, 7.9], "range": [4.6, 3.8, 3.2], "range_without_RPBE": [4.6, 3.8, 3.2]}}, "backward": {"rev-vdW-DF2_zero_point_change_to_the_top_eV": -0.01, "rev-vdW-DF2_prefactor_over_the_top_at_300_°C_per_s": "2.1e+12", "log10_rate_constant_per_s": {"rev-vdW-DF2": [10.5, 10.8, 11.0], "r²SCAN+rVV10": [10.3, 10.7, 10.9], "optB88-vdW": [10.8, 11.1, 11.3], "RPBE": [8.9, 9.5, 9.9], "range": [1.9, 1.6, 1.4], "range_without_RPBE": [0.5, 0.4, 0.4]}}}, "in_rev-vdW-DF2": {"apart": {"Al(C2H5)F*": "Al to 4 Al and 1 Ru; F to 1 Al", "AlF*": "Al to 4 Al; F to 1 Al", "C2H5*": "C to 1 Al"}, "along_the_path": {"before": {"eV_against_the_top_on_the_structures_mesh": -0.27, "parting_Al1–C2_Å": 2.15, "bonded": "Al to 4 Al and 1 Ru; C to 1 Al; F to 1 Al"}, "top": {"eV_against_the_top_on_the_structures_mesh": 0.0, "parting_Al1–C2_Å": 3.52, "bonded": "Al to 2 Al; C to 1 Al; F to 1 Al"}, "after": {"eV_against_the_top_on_the_structures_mesh": -0.16, "parting_Al1–C2_Å": 4.75, "bonded": "Al to 4 Al; C to 1 Al; F to 1 Al"}}, "at_the_top": {"bonds_to_the_slab_Å": {"Al1–Al(s)": [2.72, 3.03], "C2–Al(s)": [2.03], "F9–Al(s)": [1.89]}, "own_bonds_Å": {"C2–H3": 1.11, "C2–H4": 1.11, "C2–C5": 1.53, "C5–H6": 1.1, "C5–H7": 1.1, "C5–H8": 1.11, "Al1–F9": 1.84}, "bader_charge_e": -1.24, "bader_charges_e": {"Al1": 0.57, "C2": -0.61, "H3": -0.09, "H4": -0.03, "C5": 0.01, "H6": -0.04, "H7": -0.01, "H8": -0.05, "F9": -1.0}, "work_function_eV": {"clean": 3.36, "with_it": 3.71}, "largest_move_of_a_slab_atom_Å": 0.3, "wavenumbers_cm-1": "23i 32 85 102 120 153 164 215 229 299 430 445 568 869 907 983 1135 1205 1337 1368 1432 1442 2780 2872 2911 2924 2945", "structure_Å": "Al1 0.00 0.00 2.47; C2 3.19 1.49 2.33; H3 2.14 1.49 2.69; H4 3.63 0.55 2.73; C5 3.91 2.69 2.93; H6 3.43 3.64 2.62; H7 3.93 2.69 4.04; H8 4.96 2.74 2.60; F9 1.39 -1.12 2.00; Al(s) 1.52 -1.14 0.11; Al(s) -1.02 0.58 0.02; Al(s) 3.16 1.39 0.30"}}, "run_times": ["a search for a fragment's poses with the learned potential PET-MAD (93 atoms): 604 s on 16 vCPUs (Intel Xeon).", "a search for a step's saddles with the learned potential PET-MAD (93 atoms): 1,469 s on 16 vCPUs (AMD EPYC).", "rev-vdW-DF2 search for a saddle and its ends in our DFT code, with the learned potential PET-MAD choosing the steps, 2 runs (93 atoms): 724 to 989 s each on 16 vCPUs (AMD EPYC).", "rev-vdW-DF2 relaxation of a slab in our DFT code (84 atoms): 28 s on 16 vCPUs (AMD EPYC).", "rev-vdW-DF2 single point on a slab in our DFT code, with a search for lower electronic states, 3 runs (84 to 93 atoms): 16 to 345 s each on 16 vCPUs (AMD EPYC).", "r²SCAN+rVV10 single point on a slab in our DFT code, with a search for lower electronic states, 2 runs (84 to 93 atoms): 105 to 121 s each on 16 vCPUs (AMD EPYC).", "optB88-vdW single point on a slab in our DFT code, with a search for lower electronic states, 2 runs (84 to 93 atoms): 30 to 44 s each on 16 vCPUs (AMD EPYC).", "RPBE single point on a slab in our DFT code, with a search for lower electronic states, 2 runs (84 to 93 atoms): 25 to 35 s each on 16 vCPUs (AMD EPYC).", "searches for saddles and their ends with a learned potential, and not DFT (93 atoms): 12 s on one shared H100.", "rev-vdW-DF2 force constants of an adsorbate by finite differences in our DFT code, 2 runs (93 atoms): 274 to 391 s each on 16 vCPUs (AMD EPYC)."]}